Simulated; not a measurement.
{"formula": "Hf4Bi2SbAs", "space_group": "P-3m1", "property": "plasma frequency and Fermi velocity", "method": {"name": "r²SCAN", "program": "The DFT code and BoltzTraP2 26.3.1", "known_error": "In our tests on 28 metals, its plasma frequencies missed the measured ones by 13% in the median and were mostly too high, most of all in the magnets Fe and FeSn, at 1.7 and 2.6 times the measured."}, "notes": ["BoltzTraP2 interpolated the bands from 6809 irreducible k-points. The sums over the Fermi surface are at 300 K, without spin–orbit coupling. The plasma frequency is Drude's, unscreened. All electrons are taken to have one mean free path λ, which isn't calculated. Correlations that make electrons heavier are left out."], "values": {"plasma_frequency_eV": 2.37, "rms_fermi_velocity_1e5_m_per_s": 4.09, "resistivity_times_mean_free_path_1e-16_ohm_m2": 39.0, "lowest_plasma_frequency_eV": 1.98, "highest_plasma_frequency_eV": 2.55, "resistivity_times_mean_free_path_along_best_axis_1e-16_ohm_m2": 33.9, "resistivity_times_mean_free_path_along_worst_axis_1e-16_ohm_m2": 56.1}, "structure": {"cell": {"a": 4.03, "c": 13.49}, "sites": [["Hf", "2d", "1/3", "2/3", 0.12], ["Hf", "2d", "1/3", "2/3", 0.4027], ["Bi", "2d", "1/3", "2/3", 0.7412], ["Sb", "1a", 0, 0, 0], ["As", "1b", 0, 0, 0.5]], "relaxed_in": "r²SCAN", "starting_structure": "a calculated one from the Open Quantum Materials Database"}, "ground_state": {"method": "r²SCAN", "program": "dft", "energy_above_hull_meV_per_atom": 52, "magnetic_order": "none"}, "notes_on_the_results": {"notes": ["The plasma frequency is 2.55 eV in the ab plane and 1.98 along c, with a root mean square of 2.37. On their own k-mesh, these sums have 0.30 states per eV and atom at the Fermi level.", "The resistivity times λ is 33.9 × 10⁻¹⁶ Ω m² in the ab plane and 56.1 along c, with a harmonic mean of 39.0."]}, "run_times": {"this_property": ["r²SCAN single point with band energies (8 atoms, 300 k-points, bands at 69 k-points): 21 s on 4 vCPUs (AMD EPYC).", "r²SCAN single point with band energies, 14 runs (8 atoms, 300 k-points): from 13 s (bands at 132 k-points) to 68 s (bands at 1,702 k-points) on 16 vCPUs, summing to 6.2 min.", "BoltzTraP2, band interpolation and Boltzmann transport, 5 runs (8 atoms): from 3 s (9 bands, 69 irreducible k-points) to 28 s (9 bands, 2,189 irreducible k-points) on 4 vCPUs (AMD EPYC), summing to 52 s.", "BoltzTraP2, band interpolation and Boltzmann transport (8 atoms, 9 bands, 6,809 irreducible k-points): 3.3 min on 32 vCPUs (AMD EPYC).", "Together these used 3.5 vCPU-hours."]}}